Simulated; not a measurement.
{"formula": "VCu5Au6", "space_group": "Immm", "property": "Bader charges", "method": {"name": "r²SCAN, with Bader's analysis of the density", "program": "our DFT code", "known_error": "In our tests on over 100 crystals, our DFT code's and VASP's mean charges of an element differed by 0.01 e in the median, and by about 0.3 e at most, in perchlorates, where our DFT code's match a calculation with all the electrons."}, "notes": ["Sites are numbered by element in the order of the structure's list, and are given only where an element's atoms differ by 0.05 e or more.", "A Bader charge is not an oxidation state: in a salt it's usually smaller, and in an alloy it also counts how the atoms share the space.", "Our own script averages the atoms' charges, and gives any maximum of the density on a bond between two like atoms of a non-metal or metalloid to those atoms.", "Electrons between the atoms, as in an electride, count as an atom's unless the density has a maximum there.", "The values leave out spin–orbit coupling.", "The remaining notes are on the crystal's structure and ground state.", "r²SCAN can give a metal moments that are too large, or that the real one lacks, and can choose the wrong order."], "caution": "The crystal's structure or ground state is in some doubt; see the notes after the results.", "structure": {"cell": {"a": 4.132, "b": 6.996, "c": 12.351}, "sites": [["V", "2a", 0, 0, 0], ["Cu", "2d", 0.5, 0, 0.5], ["Cu", "4i", 0, 0, 0.3301], ["Cu", "4j", 0.5, 0, 0.1591], ["Au", "4h", 0, 0.2388, 0.5], ["Au", "8l", 0, 0.256, 0.1689]], "relaxed_in": "r²SCAN", "starting_structure": "a calculated one from the Alexandria database"}, "values": {"mean_charges_e": {"V": 1.23, "Cu": 0.33, "Au": -0.48}, "charges_of_unlike_sites_e": {"Cu1": 0.36, "Cu2": 0.37, "Cu3": 0.28, "Au1": -0.55, "Au2": -0.45}, "mean_basin_volumes_Å3": {"V": 10.4, "Cu": 11.2, "Au": 18.7}}, "ground_state": {"method": "r²SCAN", "program": "our DFT code", "energy_above_hull_meV_per_atom": 38, "magnetic_order": "antiferromagnetic"}, "notes_on_the_results": {"notes": ["The remaining notes are on the crystal's structure and ground state.", "In its magnetic order, a distortion strains the crystal by up to 0.2%, which is averaged out in the structure that is given."]}, "run_times": {"this_property": ["Our DFT code, r²SCAN single point with Bader charges (24 atoms, 240 k-points, spin-polarised): 90 s on 16 vCPUs (AMD EPYC)."]}}